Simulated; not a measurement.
{"series": "HBr splitting across the bonds of hydrogenated amorphous silicon, with 10% H", "what_changes": "the bond", "about": "These values are gathered from the members' own records, and the series may have further members that aren't given here. A pair of members is compared in the methods that have both. The methods disagree on it if two put it in opposite orders, each by more than any stated margin, and it's otherwise too close to tell if one is within that margin. Signs are counted likewise. A percentage is null where the mean size is within the margin. Agreement between methods doesn't show that they're right.", "quantities": [{"quantity": "the lowest top over the free gas, in eV", "methods_and_checks": ["Plane-wave PAW DFT in VASP 6.6.1, at Γ, in periodic amorphous cells with no surface, which a learned potential quenched or annealed and DFT relaxed. The learned potential PET-MAD searched the bonds, and r²SCAN+rVV10 repeated a few. The other methods are single points at its structures. A molecule H–Y splits across a bond M–X, to give M–Y and X–H. It reacts, with no second one to help it, and energies have no zero-point term. A top is a path's highest saddle, and its barrier counts from the lowest minimum found before it, inside the film. A lowest value is among the few bonds that DFT repeated, and a typical one is a mean over about three near the potential's median. Energies over the free gas include the strain of making room in a cell of fixed volume, which a surface would spare, and which can outweigh the bonds' own energies in a dense film or for a large molecule. At a metal, Y usually ends among several cations, of which M is only one and needn't be the nearest, so a film's different bonds can give much the same products. In a silicate X may have no second Si, so that the reaction there cuts no bridge between two Si. These reactions missed our thin check against measurements: the lowest energies of reaction were about 1.1 eV (530%) too low, the measured ones lay between our lowest and typical ones, and one of three orders was wrong. In small molecules all four functionals put such tops about 0.2 eV (15%) under CCSD(T)'s, so their agreement doesn't bound the error. A typical value is also unsure by about 0.2 eV (11 to 27%), from the choice of bonds. In films with a metal, a harder search moved values by up to 0.4 eV (about half their size), and a large molecule's typical ones by far more."], "members": [{"member": "Si–H", "note": "Of the 6 bonds studied, the molecule splits at another bond first at 1. The path's stretches weren't all joined by saddles' own descents, so it may have a further hump.", "r²SCAN+rVV10": 0.06, "r²SCAN": 0.41, "rev-vdW-DF2": -0.07, "PBE0-D3(BJ)": -0.09}, {"member": "Si–Si", "note": "Of the 6 bonds studied, the molecule splits at another bond first at 2 and falls apart with no barrier once it's put there at 1. The lowest start with no barrier lies about 1.3 eV over the free gas, in r²SCAN+rVV10. M and X stay bonded.", "r²SCAN": 0.22, "rev-vdW-DF2": -0.25}]}, {"quantity": "the barrier at the bond with the lowest top, in eV", "methods_and_checks": ["Plane-wave PAW DFT in VASP 6.6.1, at Γ, in periodic amorphous cells with no surface, which a learned potential quenched or annealed and DFT relaxed. The learned potential PET-MAD searched the bonds, and r²SCAN+rVV10 repeated a few. The other methods are single points at its structures. A molecule H–Y splits across a bond M–X, to give M–Y and X–H. It reacts, with no second one to help it, and energies have no zero-point term. A top is a path's highest saddle, and its barrier counts from the lowest minimum found before it, inside the film. A lowest value is among the few bonds that DFT repeated, and a typical one is a mean over about three near the potential's median. Energies over the free gas include the strain of making room in a cell of fixed volume, which a surface would spare, and which can outweigh the bonds' own energies in a dense film or for a large molecule. At a metal, Y usually ends among several cations, of which M is only one and needn't be the nearest, so a film's different bonds can give much the same products. In a silicate X may have no second Si, so that the reaction there cuts no bridge between two Si. These reactions missed our thin check against measurements: the lowest energies of reaction were about 1.1 eV (530%) too low, the measured ones lay between our lowest and typical ones, and one of three orders was wrong. In small molecules all four functionals put such tops about 0.2 eV (15%) under CCSD(T)'s, so their agreement doesn't bound the error. A typical value is also unsure by about 0.2 eV (11 to 27%), from the choice of bonds. In films with a metal, a harder search moved values by up to 0.4 eV (about half their size), and a large molecule's typical ones by far more."], "members": [{"member": "Si–H", "note": "Of the 6 bonds studied, the molecule splits at another bond first at 1. The path's stretches weren't all joined by saddles' own descents, so it may have a further hump.", "r²SCAN+rVV10": 0.17, "r²SCAN": 0.19, "rev-vdW-DF2": 0.09, "PBE0-D3(BJ)": 0.18}, {"member": "Si–Si", "note": "Of the 6 bonds studied, the molecule splits at another bond first at 2 and falls apart with no barrier once it's put there at 1. M and X stay bonded.", "r²SCAN+rVV10": 0.3, "r²SCAN": 0.3, "rev-vdW-DF2": 0.23, "PBE0-D3(BJ)": 0.41}], "agreement": {"margin": 0.1, "all methods": {"on_each_member's_sign": {"agree": 1, "disagree": 0, "too_close_to_tell": 1}, "on_each_pair's_order": {"agree": 1, "disagree": 0}}, "r²SCAN against r²SCAN+rVV10": {"on_each_member's_sign": {"agree": 2, "disagree": 0}, "on_each_pair's_order": {"agree": 1, "disagree": 0}, "mean_difference": 0.01, "mean_absolute_difference_as_percent_of_the_mean_size": 4.3, "mean_absolute_difference_in_changes_between_members_as_percent_of_their_mean_size": 15.4}, "rev-vdW-DF2 against r²SCAN+rVV10": {"on_each_member's_sign": {"agree": 1, "disagree": 0, "too_close_to_tell": 1}, "on_each_pair's_order": {"agree": 1, "disagree": 0}, "mean_difference": -0.075, "mean_absolute_difference_as_percent_of_the_mean_size": 31.9, "mean_absolute_difference_in_changes_between_members_as_percent_of_their_mean_size": 7.7}, "PBE0-D3(BJ) against r²SCAN+rVV10": {"on_each_member's_sign": {"agree": 2, "disagree": 0}, "on_each_pair's_order": {"agree": 1, "disagree": 0}, "mean_difference": 0.06, "mean_absolute_difference_as_percent_of_the_mean_size": 25.5, "mean_absolute_difference_in_changes_between_members_as_percent_of_their_mean_size": 76.9}}}, {"quantity": "the lowest energy of reaction, in eV", "methods_and_checks": ["Plane-wave PAW DFT in VASP 6.6.1, at Γ, in periodic amorphous cells with no surface, which a learned potential quenched or annealed and DFT relaxed. The learned potential PET-MAD searched the bonds, and r²SCAN+rVV10 repeated a few. The other methods are single points at its structures. A molecule H–Y splits across a bond M–X, to give M–Y and X–H. It reacts, with no second one to help it, and energies have no zero-point term. A top is a path's highest saddle, and its barrier counts from the lowest minimum found before it, inside the film. A lowest value is among the few bonds that DFT repeated, and a typical one is a mean over about three near the potential's median. Energies over the free gas include the strain of making room in a cell of fixed volume, which a surface would spare, and which can outweigh the bonds' own energies in a dense film or for a large molecule. At a metal, Y usually ends among several cations, of which M is only one and needn't be the nearest, so a film's different bonds can give much the same products. In a silicate X may have no second Si, so that the reaction there cuts no bridge between two Si. These reactions missed our thin check against measurements: the lowest energies of reaction were about 1.1 eV (530%) too low, the measured ones lay between our lowest and typical ones, and one of three orders was wrong. In small molecules all four functionals put such tops about 0.2 eV (15%) under CCSD(T)'s, so their agreement doesn't bound the error. A typical value is also unsure by about 0.2 eV (11 to 27%), from the choice of bonds. In films with a metal, a harder search moved values by up to 0.4 eV (about half their size), and a large molecule's typical ones by far more."], "members": [{"member": "Si–H", "r²SCAN+rVV10": -0.99, "r²SCAN": -0.75, "rev-vdW-DF2": -1.04, "PBE0-D3(BJ)": -1.07}, {"member": "Si–Si", "r²SCAN+rVV10": -1.6, "r²SCAN": -1.28, "rev-vdW-DF2": -1.55, "PBE0-D3(BJ)": -1.94}], "agreement": {"margin": 0.1, "all methods": {"on_each_member's_sign": {"agree": 2, "disagree": 0}, "on_each_pair's_order": {"agree": 1, "disagree": 0}}, "r²SCAN against r²SCAN+rVV10": {"on_each_member's_sign": {"agree": 2, "disagree": 0}, "on_each_pair's_order": {"agree": 1, "disagree": 0}, "mean_difference": 0.28, "mean_absolute_difference_as_percent_of_the_mean_size": 21.6, "mean_absolute_difference_in_changes_between_members_as_percent_of_their_mean_size": 13.1}, "rev-vdW-DF2 against r²SCAN+rVV10": {"on_each_member's_sign": {"agree": 2, "disagree": 0}, "on_each_pair's_order": {"agree": 1, "disagree": 0}, "mean_difference": 0.0, "mean_absolute_difference_as_percent_of_the_mean_size": 3.9, "mean_absolute_difference_in_changes_between_members_as_percent_of_their_mean_size": 16.4}, "PBE0-D3(BJ) against r²SCAN+rVV10": {"on_each_member's_sign": {"agree": 2, "disagree": 0}, "on_each_pair's_order": {"agree": 1, "disagree": 0}, "mean_difference": -0.21, "mean_absolute_difference_as_percent_of_the_mean_size": 16.2, "mean_absolute_difference_in_changes_between_members_as_percent_of_their_mean_size": 42.6}}}, {"quantity": "a typical energy of reaction, in eV", "methods_and_checks": ["Plane-wave PAW DFT in VASP 6.6.1, at Γ, in periodic amorphous cells with no surface, which a learned potential quenched or annealed and DFT relaxed. The learned potential PET-MAD searched the bonds, and r²SCAN+rVV10 repeated a few. The other methods are single points at its structures. A molecule H–Y splits across a bond M–X, to give M–Y and X–H. It reacts, with no second one to help it, and energies have no zero-point term. A top is a path's highest saddle, and its barrier counts from the lowest minimum found before it, inside the film. A lowest value is among the few bonds that DFT repeated, and a typical one is a mean over about three near the potential's median. Energies over the free gas include the strain of making room in a cell of fixed volume, which a surface would spare, and which can outweigh the bonds' own energies in a dense film or for a large molecule. At a metal, Y usually ends among several cations, of which M is only one and needn't be the nearest, so a film's different bonds can give much the same products. In a silicate X may have no second Si, so that the reaction there cuts no bridge between two Si. These reactions missed our thin check against measurements: the lowest energies of reaction were about 1.1 eV (530%) too low, the measured ones lay between our lowest and typical ones, and one of three orders was wrong. In small molecules all four functionals put such tops about 0.2 eV (15%) under CCSD(T)'s, so their agreement doesn't bound the error. A typical value is also unsure by about 0.2 eV (11 to 27%), from the choice of bonds. In films with a metal, a harder search moved values by up to 0.4 eV (about half their size), and a large molecule's typical ones by far more."], "members": [{"member": "Si–H", "note": "It's over 3 bonds.", "r²SCAN+rVV10": -0.21, "r²SCAN": 0.02, "rev-vdW-DF2": -0.3, "PBE0-D3(BJ)": -0.38}, {"member": "Si–Si", "note": "It's over 3 bonds. The potential found a path of this reaction's own at only 6 of 24 random bonds. M and X stay bonded at 2 of them.", "r²SCAN+rVV10": 1.65, "r²SCAN": 1.98, "rev-vdW-DF2": 1.36, "PBE0-D3(BJ)": 1.28}], "agreement": {"margin": 0.1, "all methods": {"on_each_member's_sign": {"agree": 1, "disagree": 0, "too_close_to_tell": 1}, "on_each_pair's_order": {"agree": 1, "disagree": 0}}, "r²SCAN against r²SCAN+rVV10": {"on_each_member's_sign": {"agree": 1, "disagree": 0, "too_close_to_tell": 1}, "on_each_pair's_order": {"agree": 1, "disagree": 0}, "mean_difference": 0.28, "mean_absolute_difference_as_percent_of_the_mean_size": 30.1, "mean_absolute_difference_in_changes_between_members_as_percent_of_their_mean_size": 5.4}, "rev-vdW-DF2 against r²SCAN+rVV10": {"on_each_member's_sign": {"agree": 2, "disagree": 0}, "on_each_pair's_order": {"agree": 1, "disagree": 0}, "mean_difference": -0.19, "mean_absolute_difference_as_percent_of_the_mean_size": 20.4, "mean_absolute_difference_in_changes_between_members_as_percent_of_their_mean_size": 10.8}, "PBE0-D3(BJ) against r²SCAN+rVV10": {"on_each_member's_sign": {"agree": 2, "disagree": 0}, "on_each_pair's_order": {"agree": 1, "disagree": 0}, "mean_difference": -0.27, "mean_absolute_difference_as_percent_of_the_mean_size": 29.0, "mean_absolute_difference_in_changes_between_members_as_percent_of_their_mean_size": 10.8}}}]}